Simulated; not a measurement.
{"formula": "TlInSe2", "space_group": "I4/mcm", "property": "dielectric response", "method": {"name": "r²SCAN perturbation theory for the field, and r²SCAN+rVV10 finite displacements for the vibrations, at 0 K", "program": "dft", "known_error": "In our tests against measurements, in r²SCAN, electronic permittivities of main-group and closed-shell compounds were typically 4% too high (65 crystals), and static ones from 20 to 40 were 16% off (20, mostly measured at room temperature)."}, "notes": ["In our tests on crystals that have gaps under 1.5 eV and no Pb or Bi, the electronic permittivity was up to 40% off.", "The indices and the reflectance, at normal incidence, hold well below the gap and above the vibrations, and the polarisability is by Clausius and Mossotti's relation. A single permittivity is a mean over directions, and the single index and the reflectance follow from the mean electronic permittivity. The principal indices are listed lowest first, and the birefringence is their spread.", "Tensors have x along a and y in the plane of a and b, and a Born tensor is that of the atom at its site's listed position, with a row for each direction of the field.", "The listed frequencies are harmonic, at Γ and transverse, with each degenerate set given once. Stability away from Γ wasn't calculated.", "The values leave out spin–orbit coupling.", "The remaining notes are on the crystal's structure and ground state.", "Without spin–orbit coupling, a narrow gap in r²SCAN+rVV10 of a compound of Sb, Te, Hg or Tl can be too wide as well as too narrow.", "With spin–orbit coupling a gap in r²SCAN+rVV10 is usually too narrow, so it needn't be nearer the real one than the gap without."], "caution": "Some of these results are doubtful; see the notes after them.", "structure": {"cell": {"a": 8.06, "c": 6.858}, "sites": [["Tl", "4a", 0, 0, 0.25], ["In", "4b", 0, 0.5, 0.25], ["Se", "8h", 0.1736, 0.6736, 0]], "relaxed_in": "r²SCAN+rVV10", "starting_structure": "a measured one from the Crystallography Open Database"}, "values": {"static_permittivity": 29.1, "electronic_permittivity": 8.43, "ionic_permittivity": 20.6, "refractive_index": 2.9, "principal_refractive_indices": [2.852, 2.852, 3.003], "birefringence": 0.151, "reflectance_below_the_gap": 0.238, "electronic_polarisability_Å3_per_formula_unit": 18.9, "static_permittivity_tensor": [[19.2, 0, 0], [0, 19.2, 0], [0, 0, 48.9]], "electronic_permittivity_tensor": [[8.14, 0, 0], [0, 8.14, 0], [0, 0, 9.02]], "born_charges_e": [{"site": "Tl", "mean": 2.33, "tensor": [[2.47, 0, 0], [0, 2.47, 0], [0, 0, 2.06]]}, {"site": "In", "mean": 2.85, "tensor": [[2.35, 0, 0], [0, 2.35, 0], [0, 0, 3.84]]}, {"site": "Se", "mean": -2.59, "tensor": [[-2.41, -0.08, 0], [-0.08, -2.41, 0], [0, 0, -2.95]]}], "infrared_active_frequencies_cm-1": [21, 51, 96, 176, 197], "permittivity_that_each_adds": [11.7, 4.07, 2.42, 1.59, 0.86], "other_optical_frequencies_cm-1": [28, 44, 59, 84, 96, 122, 156, 171, 184, 235], "highest_polar_longitudinal_frequency_cm-1": 219}, "measured": ["Measured: refractive index 3.26 (at 1150 nm, along c, Sellmeier fit to earlier ellipsometry data)."], "ground_state": {"method": "r²SCAN+rVV10", "program": "dft", "energy_above_hull_meV_per_atom": 0, "magnetic_order": "none"}, "notes_on_the_results": {"notes": ["The least direct gap is only 0.92 eV in r²SCAN+rVV10, whose gaps are usually too narrow, so the electronic permittivity and the figures that grow with it may be too large. In our tests r²SCAN's ε∞ was 7% above measurement in GaAs, but 29% in Cu₂O, whose band edge has d states.", "Of the 20.6 that the ions add to the mean permittivity, 11.7 comes from the vibration at 21 cm⁻¹ (kinetic energy 57% Tl, 24% Se and 19% In), 4.07 from that at 51 cm⁻¹ (54% Tl, 23% In and 23% Se) and 2.42 from that at 96 cm⁻¹ (86% Se and 12% In). The polar vibrations' mean frequency, weighted by what each adds and taken over inverse squares, is 27 cm⁻¹.", "The lowest optical vibration's kinetic energy is 57% Tl, 24% Se and 19% In, and the highest one's 52% Se and 48% In.", "The structure's symmetry forbids piezoelectricity."]}, "run_times": {"this_property": ["r²SCAN+rVV10 finite-difference Γ-point phonons with their ground state (8 atoms, 5×5×5 k-mesh): 6 s on one H100 GPU.", "r²SCAN+rVV10 finite-difference Γ-point phonons with their ground state (8 atoms, 360 k-points): 3.4 min on 4 vCPUs (AMD EPYC 9R45).", "r²SCAN DFPT permittivity and Born charges with their ground state (8 atoms, 5×5×5 k-mesh, 7×7×7 k-mesh for the density and further k-points of its own for the field's response): 3.6 min on 4 vCPUs (Intel Xeon Platinum 8259CL).", "Together these used 28 vCPU-minutes and 6 s of an H100."]}}